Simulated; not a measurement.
{"formula": "CaP2O6", "space_group": "Cc", "property": "infrared spectrum", "method": {"name": "r²SCAN, from the harmonic vibrations at Γ and the Born charges", "program": "dft", "known_error": "In our tests of r²SCAN on 200 measured infrared and Raman lines of 41 crystals, half of the frequencies were within 1.6% and nine in ten within 7%, soft ones worst, but no intensity was compared with a measurement."}, "notes": ["By symmetry, the optical modes are 52A′ + 53A″, seen in both Raman and infrared spectra.", "Only a few kinds of bond are examined in naming a mode's motion, so it may also stretch others.", "The lines are at their harmonic, transverse frequencies. Stability away from Γ wasn't calculated. Intensities are areas, averaged over directions and for a mole of the formula as it's written. A relative one has the largest as 100. Brackets give the direction of the field that is absorbed. Only the main shares of the kinetic energy are given.", "The remaining notes are on the crystal's structure and ground state.", "The gap in r²SCAN is typically 20 to 30% too narrow, by our tests."], "caution": "Some of these results are doubtful; see the notes after them.", "values": {"infrared_active_lines": 105, "strongest_line_cm-1": 998, "its_intensity_km_per_mol": 531, "total_intensity_km_per_mol": 6152, "highest_polar_longitudinal_frequency_cm-1": 1330, "lines": [{"frequency_cm-1": 81, "symmetry": "A″ (∥ b)", "relative_intensity": 0, "raman_active": true, "kinetic_energy": "O 56%, Ca 29%"}, {"frequency_cm-1": 84, "symmetry": "A′ (⊥ b)", "relative_intensity": 0, "raman_active": true, "kinetic_energy": "O 61%, P 20%, Ca 19%"}, {"frequency_cm-1": 103, "symmetry": "A″ (∥ b)", "relative_intensity": 0, "raman_active": true, "kinetic_energy": "O 58%, P 24%, Ca 17%"}, {"frequency_cm-1": 103, "symmetry": "A′ (⊥ b)", "relative_intensity": 0, "raman_active": true, "kinetic_energy": "O 60%, Ca 27%"}, {"frequency_cm-1": 110, "symmetry": "A′ (⊥ b)", "relative_intensity": 0, "raman_active": true, "kinetic_energy": "O 56%, P 30%"}, {"frequency_cm-1": 115, "symmetry": "A″ (∥ b)", "relative_intensity": 0, "raman_active": true, "kinetic_energy": "O 60%, P 27%"}, {"frequency_cm-1": 119, "symmetry": "A″ (∥ b)", "relative_intensity": 0, "raman_active": true, "kinetic_energy": "O 62%, P 36%"}, {"frequency_cm-1": 124, "symmetry": "A″ (∥ b)", "relative_intensity": 0, "raman_active": true, "kinetic_energy": "O 66%, P 24%"}, {"frequency_cm-1": 130, "symmetry": "A′ (⊥ b)", "relative_intensity": 2, "raman_active": true, "kinetic_energy": "O 57%, Ca 25%, P 18%"}, {"frequency_cm-1": 133, "symmetry": "A′ (⊥ b)", "relative_intensity": 1, "raman_active": true, "kinetic_energy": "O 66%, P 21%"}, {"frequency_cm-1": 147, "symmetry": "A′ (⊥ b)", "relative_intensity": 2, "raman_active": true, "kinetic_energy": "O 62%, Ca 22%, P 16%"}, {"frequency_cm-1": 153, "symmetry": "A′ (⊥ b)", "relative_intensity": 2, "raman_active": true, "kinetic_energy": "O 68%, P 21%"}, {"frequency_cm-1": 155, "symmetry": "A″ (∥ b)", "relative_intensity": 0, "raman_active": true, "kinetic_energy": "O 54%, Ca 31%, P 15%"}, {"frequency_cm-1": 156, "symmetry": "A″ (∥ b)", "relative_intensity": 0, "raman_active": true, "kinetic_energy": "O 68%, P 19%"}, {"frequency_cm-1": 158, "symmetry": "A′ (⊥ b)", "relative_intensity": 4, "raman_active": true, "kinetic_energy": "Ca 56%, O 34%"}, {"frequency_cm-1": 164, "symmetry": "A″ (∥ b)", "relative_intensity": 3, "raman_active": true, "kinetic_energy": "Ca 53%, O 37%"}, {"frequency_cm-1": 180, "symmetry": "A″ (∥ b)", "relative_intensity": 0, "raman_active": true, "kinetic_energy": "O 71%, Ca 18%"}, {"frequency_cm-1": 186, "symmetry": "A′ (⊥ b)", "relative_intensity": 15, "raman_active": true, "kinetic_energy": "Ca 60%, O 33%"}, {"frequency_cm-1": 192, "symmetry": "A′ (⊥ b)", "relative_intensity": 3, "raman_active": true, "kinetic_energy": "O 63%, Ca 28%"}, {"frequency_cm-1": 194, "symmetry": "A″ (∥ b)", "relative_intensity": 3, "raman_active": true, "kinetic_energy": "Ca 53%, O 37%"}, {"frequency_cm-1": 200, "symmetry": "A″ (∥ b)", "relative_intensity": 2, "raman_active": true, "kinetic_energy": "O 51%, Ca 42%"}, {"frequency_cm-1": 201, "symmetry": "A″ (∥ b)", "relative_intensity": 1, "raman_active": true, "kinetic_energy": "O 59%, Ca 31%"}, {"frequency_cm-1": 206, "symmetry": "A′ (⊥ b)", "relative_intensity": 7, "raman_active": true, "kinetic_energy": "O 76%, Ca 18%"}, {"frequency_cm-1": 208, "symmetry": "A′ (⊥ b)", "relative_intensity": 2, "raman_active": true, "kinetic_energy": "O 68%, Ca 17%"}, {"frequency_cm-1": 210, "symmetry": "A″ (∥ b)", "relative_intensity": 0, "raman_active": true, "kinetic_energy": "O 66%, Ca 25%"}, {"frequency_cm-1": 226, "symmetry": "A″ (∥ b)", "relative_intensity": 0, "raman_active": true, "kinetic_energy": "O 64%, P 23%"}, {"frequency_cm-1": 228, "symmetry": "A′ (⊥ b)", "relative_intensity": 10, "raman_active": true, "kinetic_energy": "O 51%, Ca 35%"}, {"frequency_cm-1": 237, "symmetry": "A′ (⊥ b)", "relative_intensity": 3, "raman_active": true, "kinetic_energy": "O 58%, Ca 25%, P 17%"}, {"frequency_cm-1": 245, "symmetry": "A″ (∥ b)", "relative_intensity": 1, "raman_active": true, "kinetic_energy": "O 70%, Ca 18%"}, {"frequency_cm-1": 247, "symmetry": "A′ (⊥ b)", "relative_intensity": 16, "raman_active": true, "kinetic_energy": "O 55%, Ca 40%"}, {"frequency_cm-1": 249, "symmetry": "A″ (∥ b)", "relative_intensity": 9, "raman_active": true, "kinetic_energy": "O 64%, Ca 27%"}, {"frequency_cm-1": 256, "symmetry": "A″ (∥ b)", "relative_intensity": 0, "raman_active": true, "kinetic_energy": "Ca 64%, O 34%"}, {"frequency_cm-1": 264, "symmetry": "A′ (⊥ b)", "relative_intensity": 4, "raman_active": true, "kinetic_energy": "O 55%, Ca 43%"}, {"frequency_cm-1": 274, "symmetry": "A′ (⊥ b)", "relative_intensity": 11, "raman_active": true, "kinetic_energy": "Ca 67%, O 31%"}, {"frequency_cm-1": 276, "symmetry": "A″ (∥ b)", "relative_intensity": 0, "raman_active": true, "kinetic_energy": "O 76%, Ca 17%"}, {"frequency_cm-1": 276, "symmetry": "A′ (⊥ b)", "relative_intensity": 1, "raman_active": true, "kinetic_energy": "O 93%"}, {"frequency_cm-1": 283, "symmetry": "A″ (∥ b)", "relative_intensity": 23, "raman_active": true, "kinetic_energy": "Ca 53%, O 42%"}, {"frequency_cm-1": 292, "symmetry": "A′ (⊥ b)", "relative_intensity": 2, "raman_active": true, "kinetic_energy": "O 75%"}, {"frequency_cm-1": 301, "symmetry": "A″ (∥ b)", "relative_intensity": 2, "raman_active": true, "kinetic_energy": "O 66%, Ca 21%"}, {"frequency_cm-1": 318, "symmetry": "A′ (⊥ b)", "relative_intensity": 0, "raman_active": true, "kinetic_energy": "O 93%"}, {"frequency_cm-1": 321, "symmetry": "A″ (∥ b)", "relative_intensity": 0, "raman_active": true, "kinetic_energy": "O 91%"}, {"frequency_cm-1": 334, "symmetry": "A″ (∥ b)", "relative_intensity": 0, "raman_active": true, "kinetic_energy": "O 87%"}, {"frequency_cm-1": 336, "symmetry": "A′ (⊥ b)", "relative_intensity": 0, "raman_active": true, "kinetic_energy": "O 85%"}, {"frequency_cm-1": 336, "symmetry": "A″ (∥ b)", "relative_intensity": 1, "raman_active": true, "kinetic_energy": "O 87%"}, {"frequency_cm-1": 349, "symmetry": "A′ (⊥ b)", "relative_intensity": 1, "raman_active": true, "kinetic_energy": "O 86%"}, {"frequency_cm-1": 361, "symmetry": "A″ (∥ b)", "relative_intensity": 0, "raman_active": true, "kinetic_energy": "O 85%"}, {"frequency_cm-1": 369, "symmetry": "A′ (⊥ b)", "relative_intensity": 1, "raman_active": true, "kinetic_energy": "O 82%, P 16%"}, {"frequency_cm-1": 386, "symmetry": "A″ (∥ b)", "relative_intensity": 0, "raman_active": true, "kinetic_energy": "O 77%, P 20%"}, {"frequency_cm-1": 388, "symmetry": "A′ (⊥ b)", "relative_intensity": 0, "raman_active": true, "kinetic_energy": "O 79%, P 19%"}, {"frequency_cm-1": 396, "symmetry": "A″ (∥ b)", "relative_intensity": 2, "raman_active": true, "kinetic_energy": "O 83%, P 15%"}, {"frequency_cm-1": 396, "symmetry": "A′ (⊥ b)", "relative_intensity": 3, "raman_active": true, "kinetic_energy": "O 76%, P 22%"}, {"frequency_cm-1": 416, "symmetry": "A″ (∥ b)", "relative_intensity": 0, "raman_active": true, "kinetic_energy": "O 87%"}, {"frequency_cm-1": 416, "symmetry": "A′ (⊥ b)", "relative_intensity": 1, "raman_active": true, "kinetic_energy": "O 92%"}, {"frequency_cm-1": 432, "symmetry": "A″ (∥ b)", "relative_intensity": 35, "raman_active": true, "kinetic_energy": "O 65%, P 34%"}, {"frequency_cm-1": 440, "symmetry": "A′ (⊥ b)", "relative_intensity": 11, "raman_active": true, "kinetic_energy": "O 68%, P 29%"}, {"frequency_cm-1": 455, "symmetry": "A′ (⊥ b)", "relative_intensity": 7, "raman_active": true, "kinetic_energy": "O 85%"}, {"frequency_cm-1": 456, "symmetry": "A″ (∥ b)", "relative_intensity": 6, "raman_active": true, "kinetic_energy": "O 89%"}, {"frequency_cm-1": 483, "symmetry": "A′ (⊥ b)", "relative_intensity": 37, "raman_active": true, "kinetic_energy": "O 66%, P 32%"}, {"frequency_cm-1": 486, "symmetry": "A″ (∥ b)", "relative_intensity": 7, "raman_active": true, "kinetic_energy": "O 68%, P 31%"}, {"frequency_cm-1": 498, "symmetry": "A″ (∥ b)", "relative_intensity": 0, "raman_active": true, "kinetic_energy": "O 81%, P 18%"}, {"frequency_cm-1": 498, "symmetry": "A′ (⊥ b)", "relative_intensity": 4, "raman_active": true, "kinetic_energy": "O 81%, P 18%"}, {"frequency_cm-1": 508, "symmetry": "A′ (⊥ b)", "relative_intensity": 19, "raman_active": true, "kinetic_energy": "O 65%, P 35%"}, {"frequency_cm-1": 521, "symmetry": "A′ (⊥ b)", "relative_intensity": 40, "raman_active": true, "kinetic_energy": "O 70%, P 29%"}, {"frequency_cm-1": 522, "symmetry": "A″ (∥ b)", "relative_intensity": 9, "raman_active": true, "kinetic_energy": "O 67%, P 31%"}, {"frequency_cm-1": 539, "symmetry": "A″ (∥ b)", "relative_intensity": 0, "raman_active": true, "kinetic_energy": "O 74%, P 25%"}, {"frequency_cm-1": 544, "symmetry": "A′ (⊥ b)", "relative_intensity": 2, "raman_active": true, "kinetic_energy": "O 74%, P 25%"}, {"frequency_cm-1": 561, "symmetry": "A′ (⊥ b)", "relative_intensity": 0, "raman_active": true, "kinetic_energy": "O 69%, P 31%"}, {"frequency_cm-1": 565, "symmetry": "A′ (⊥ b)", "relative_intensity": 4, "raman_active": true, "kinetic_energy": "O 73%, P 27%"}, {"frequency_cm-1": 565, "symmetry": "A″ (∥ b)", "relative_intensity": 0, "raman_active": true, "kinetic_energy": "O 76%, P 23%"}, {"frequency_cm-1": 567, "symmetry": "A″ (∥ b)", "relative_intensity": 0, "raman_active": true, "kinetic_energy": "O 73%, P 26%"}, {"frequency_cm-1": 571, "symmetry": "A″ (∥ b)", "relative_intensity": 12, "raman_active": true, "kinetic_energy": "O 73%, P 27%"}, {"frequency_cm-1": 606, "symmetry": "A″ (∥ b)", "relative_intensity": 0, "raman_active": true, "kinetic_energy": "O 69%, P 31%"}, {"frequency_cm-1": 613, "symmetry": "A′ (⊥ b)", "relative_intensity": 4, "raman_active": true, "kinetic_energy": "O 73%, P 26%"}, {"frequency_cm-1": 706, "symmetry": "A′ (⊥ b)", "relative_intensity": 2, "raman_active": true, "kinetic_energy": "O 66%, P 34%"}, {"frequency_cm-1": 711, "symmetry": "A″ (∥ b)", "relative_intensity": 0, "raman_active": true, "kinetic_energy": "O 65%, P 35%"}, {"frequency_cm-1": 732, "symmetry": "A′ (⊥ b)", "relative_intensity": 10, "raman_active": true, "kinetic_energy": "O 53%, P 47%"}, {"frequency_cm-1": 734, "symmetry": "A″ (∥ b)", "relative_intensity": 0, "raman_active": true, "kinetic_energy": "O 53%, P 47%"}, {"frequency_cm-1": 751, "symmetry": "A′ (⊥ b)", "relative_intensity": 6, "raman_active": true, "kinetic_energy": "O 54%, P 46%"}, {"frequency_cm-1": 756, "symmetry": "A″ (∥ b)", "relative_intensity": 2, "raman_active": true, "kinetic_energy": "O 55%, P 45%"}, {"frequency_cm-1": 800, "symmetry": "A″ (∥ b)", "relative_intensity": 28, "raman_active": true, "kinetic_energy": "P 62%, O 38%", "motion": "stretches P–O"}, {"frequency_cm-1": 811, "symmetry": "A′ (⊥ b)", "relative_intensity": 4, "raman_active": true, "kinetic_energy": "P 62%, O 38%", "motion": "stretches P–O"}, {"frequency_cm-1": 885, "symmetry": "A″ (∥ b)", "relative_intensity": 48, "raman_active": true, "kinetic_energy": "O 83%, P 17%", "motion": "stretches P–O"}, {"frequency_cm-1": 885, "symmetry": "A′ (⊥ b)", "relative_intensity": 70, "raman_active": true, "kinetic_energy": "O 83%, P 17%", "motion": "stretches P–O"}, {"frequency_cm-1": 979, "symmetry": "A′ (⊥ b)", "relative_intensity": 76, "raman_active": true, "kinetic_energy": "O 80%, P 19%", "motion": "stretches P–O"}, {"frequency_cm-1": 994, "symmetry": "A″ (∥ b)", "relative_intensity": 47, "raman_active": true, "kinetic_energy": "O 80%, P 20%", "motion": "stretches P–O"}, {"frequency_cm-1": 998, "symmetry": "A′ (⊥ b)", "relative_intensity": 100, "raman_active": true, "kinetic_energy": "O 80%, P 20%", "motion": "stretches P–O"}, {"frequency_cm-1": 1030, "symmetry": "A″ (∥ b)", "relative_intensity": 28, "raman_active": true, "kinetic_energy": "O 77%, P 23%", "motion": "stretches P–O"}, {"frequency_cm-1": 1038, "symmetry": "A′ (⊥ b)", "relative_intensity": 3, "raman_active": true, "kinetic_energy": "O 93%", "motion": "stretches P–O"}, {"frequency_cm-1": 1043, "symmetry": "A″ (∥ b)", "relative_intensity": 0, "raman_active": true, "kinetic_energy": "O 95%", "motion": "stretches P–O"}, {"frequency_cm-1": 1060, "symmetry": "A′ (⊥ b)", "relative_intensity": 5, "raman_active": true, "kinetic_energy": "O 74%, P 26%", "motion": "stretches P–O"}, {"frequency_cm-1": 1068, "symmetry": "A″ (∥ b)", "relative_intensity": 3, "raman_active": true, "kinetic_energy": "O 71%, P 29%", "motion": "stretches P–O"}, {"frequency_cm-1": 1094, "symmetry": "A′ (⊥ b)", "relative_intensity": 2, "raman_active": true, "kinetic_energy": "O 76%, P 24%", "motion": "stretches P–O"}, {"frequency_cm-1": 1097, "symmetry": "A″ (∥ b)", "relative_intensity": 50, "raman_active": true, "kinetic_energy": "O 75%, P 25%", "motion": "stretches P–O"}, {"frequency_cm-1": 1116, "symmetry": "A″ (∥ b)", "relative_intensity": 2, "raman_active": true, "kinetic_energy": "O 77%, P 23%", "motion": "stretches P–O"}, {"frequency_cm-1": 1117, "symmetry": "A′ (⊥ b)", "relative_intensity": 23, "raman_active": true, "kinetic_energy": "O 77%, P 23%", "motion": "stretches P–O"}, {"frequency_cm-1": 1163, "symmetry": "A″ (∥ b)", "relative_intensity": 2, "raman_active": true, "kinetic_energy": "O 68%, P 32%", "motion": "stretches P–O"}, {"frequency_cm-1": 1170, "symmetry": "A′ (⊥ b)", "relative_intensity": 2, "raman_active": true, "kinetic_energy": "O 70%, P 30%", "motion": "stretches P–O"}, {"frequency_cm-1": 1198, "symmetry": "A′ (⊥ b)", "relative_intensity": 81, "raman_active": true, "kinetic_energy": "O 55%, P 45%", "motion": "stretches P–O"}, {"frequency_cm-1": 1202, "symmetry": "A″ (∥ b)", "relative_intensity": 1, "raman_active": true, "kinetic_energy": "O 55%, P 45%", "motion": "stretches P–O"}, {"frequency_cm-1": 1230, "symmetry": "A′ (⊥ b)", "relative_intensity": 70, "raman_active": true, "kinetic_energy": "O 55%, P 45%", "motion": "stretches P–O"}, {"frequency_cm-1": 1269, "symmetry": "A′ (⊥ b)", "relative_intensity": 24, "raman_active": true, "kinetic_energy": "O 55%, P 45%", "motion": "stretches P–O"}, {"frequency_cm-1": 1270, "symmetry": "A″ (∥ b)", "relative_intensity": 0, "raman_active": true, "kinetic_energy": "O 55%, P 45%", "motion": "stretches P–O"}, {"frequency_cm-1": 1283, "symmetry": "A″ (∥ b)", "relative_intensity": 12, "raman_active": true, "kinetic_energy": "O 55%, P 45%", "motion": "stretches P–O"}, {"frequency_cm-1": 1287, "symmetry": "A′ (⊥ b)", "relative_intensity": 62, "raman_active": true, "kinetic_energy": "O 54%, P 46%", "motion": "stretches P–O"}, {"frequency_cm-1": 1291, "symmetry": "A″ (∥ b)", "relative_intensity": 51, "raman_active": true, "kinetic_energy": "O 55%, P 45%", "motion": "stretches P–O"}]}, "structure": {"cell": {"a": 9.571, "b": 9.497, "c": 10.398, "beta": 93.37}, "sites": [["Ca", "4a", 0, 0.008, 0], ["Ca", "4a", 0.1739, 0.3197, 0.4835], ["P", "4a", 0.1836, 0.3122, 0.9131], ["P", "4a", 0.3776, 0.0138, 0.5965], ["P", "4a", 0.4126, 0.2676, 0.7495], ["P", "4a", 0.4378, 0.2337, 0.2435], ["O", "4a", 0.0275, 0.1778, 0.3404], ["O", "4a", 0.0656, 0.3578, 0.8064], ["O", "4a", 0.1259, 0.215, 0.0074], ["O", "4a", 0.2446, 0.0808, 0.5447], ["O", "4a", 0.26, 0.4433, 0.9535], ["O", "4a", 0.2839, 0.2179, 0.8285], ["O", "4a", 0.3368, 0.1081, 0.1954], ["O", "4a", 0.3612, 0.3631, 0.6422], ["O", "4a", 0.3682, 0.3155, 0.3442], ["O", "4a", 0.4607, 0.1214, 0.6945], ["O", "4a", 0.4809, 0.0404, 0.0087], ["O", "4a", 0.4937, 0.311, 0.1324]], "relaxed_in": "r²SCAN", "starting_structure": "a measured one from the Crystallography Open Database"}, "ground_state": {"method": "r²SCAN", "program": "dft", "energy_above_hull_meV_per_atom": 0, "magnetic_order": "none"}, "notes_on_the_results": {"notes": ["The second strongest line, at 1198 cm⁻¹, is 81% as strong as the strongest, so a small error could make them change places.", "The Born charges, as means over directions and each element's atoms, are 2.54 for Ca, 3.49 for P and −1.59 for O. A line's dipole needn't follow from the mean Born charges, since their principal values run from −3.10 to −0.85 for O."]}, "run_times": {"this_property": ["r²SCAN DFPT Γ-point phonons, permittivity and Born charges with their ground state (36 atoms, 24 k-points, further k-points of its own for the field's response): 7 s on one H100 GPU."]}}